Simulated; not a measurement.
{"formula": "MgCd2O3", "space_group": "Cmc2_1", "property": "surface energy and band edges", "of": {"face": "(0 0 1)", "terminations": ["MgCd2, with 2 O at 0.51 Å beneath it as cut", "O, with 2 O at 0.22 Å beneath it as cut"]}, "method": {"name": "r²SCAN on a slab", "program": "dft"}, "notes": ["The cut breaks 6.2 Cd–O (2.24 Å) and 3.1 Mg–O (1.97 Å) bonds per nm², for the two new faces together.", "The slab's two sides differ, so its energy and stress are their means, and any pair of numbers is in the order of the terminations.", "The slab is bare and stoichiometric. A learned potential (PET-OMat) chose its cut.", "The remaining notes are on the crystal's structure and ground state.", "The gap of an oxide of Zn, Cd, In or tetravalent Sn in r²SCAN is often half the real one."], "caution": "Some of these results are doubtful; see the notes after them.", "structure": {"cell": {"a": 10.557, "b": 6.084, "c": 5.445}, "sites": [["Mg", "4a", 0, 0.1609, 0], ["Cd", "8b", 0.1628, 0.3277, 0.4904], ["O", "4a", 0, 0.1365, 0.3602], ["O", "8b", 0.1534, 0.3209, 0.9004]], "relaxed_in": "r²SCAN", "starting_structure": "a calculated one from the Alexandria database", "slab": {"atoms": 36, "thickness_A": 16.3, "surface_cell": {"a": 6.08, "b": 6.09, "gamma": 60.0}}}, "values": {"mean_surface_energy_J_per_m2": null, "ionisation_energy_eV": null, "electron_affinity_eV": null}, "ground_state": {"method": "r²SCAN", "program": "dft", "energy_above_hull_meV_per_atom": 85, "magnetic_order": "none"}, "notes_on_the_results": {"notes": ["As cut, the slab seems to have an electric field inside, from a polar cut or from charge that passes between its sides, and it wasn't relaxed. Another termination of this face needn't have one. Such a field tilts a slab's levels, and makes its energy depend on its thickness. So its figures are unreliable, and none is given as a value."], "on_the_method": {"known_error": "None applies, since it gives no value."}}, "run_times": {"this_property": ["The learned potential PET-OMat, first guess at the structure, which DFT may not use (12 atoms): 11 s on 4 vCPUs (AMD EPYC).", "The learned potential PET-OMat, screening and relaxations of candidate slabs, 4 runs (at most 128 atoms): from 64 s (1 face) to 4.9 min (13 faces) on 16 vCPUs, summing to 8.5 min.", "r²SCAN relaxation in a fixed cell, 2 runs (24 atoms, 9 k-points, cell with vacuum): 21 s (5 steps) and 22 s (4 steps) on 4 vCPUs.", "r²SCAN relaxation in a fixed cell, 4 runs (cell with vacuum): from 22 s (36 atoms, 9 k-points, 4 steps) to 57 s (72 atoms, 6 k-points, 5 steps) on 16 vCPUs (AMD EPYC), summing to 2.2 min.", "r²SCAN single point, 11 runs: from 5 s (12 atoms, 64 k-points) to 60 s (36 atoms, 16 k-points, cell with vacuum) on 4 vCPUs, summing to 5.0 min.", "r²SCAN single point, 10 runs: from 21 s (36 atoms, 16 k-points, cell with vacuum) to 3.9 min (72 atoms, 54 k-points, cell with vacuum) on 16 vCPUs (AMD EPYC), summing to 9.7 min.", "r²SCAN single point with band energies, 3 runs (cell with vacuum): from 45 s (36 atoms, 16 k-points, bands at 22 k-points) to 1.8 min (72 atoms, 8 k-points, bands at 18 k-points) on 16 vCPUs (AMD EPYC), summing to 3.6 min.", "r²SCAN single point with band energies, 2 runs (12 atoms, bands at 1 k-point): 9 s (48 k-points) and 12 s (90 k-points) on 4 vCPUs (AMD EPYC).", "HSE06 single point with band energies (12 atoms, 90 k-points, bands at 1 k-point): 80 s on 16 vCPUs (Intel Xeon).", "HSE06 single point, 3 runs (6 k-points, cell with vacuum): from 2.1 min (24 atoms) to 27 min (48 atoms) on 16 vCPUs (AMD EPYC), summing to 31 min.", "Together these used 16 vCPU-hours.", "These runs were for 5 cuts of its faces together."]}}